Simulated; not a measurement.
{"what": "the O 1s and Ga 2p XPS lines at a defect", "defect": "a vacancy of Ga", "passivant": "2 H", "place": "2.2 Å into the amorphous InGaZnO₄ from interface 1, amorphous InGaZnO₄ under amorphous Al₂O₃", "stack": "amorphous Al₂O₃ on amorphous InGaZnO₄", "series": ["XPS lines: 2 H, at the vacancy that Ga3 leaves in a stack of amorphous Al₂O₃ on amorphous InGa₃Zn₂O₈, and in stacks made from the same glass, by the channel's share of In among In and Ga"], "model": "The clean cell has 270 atoms and is 11.0 × 11.0 Å in the plane. It repeats 14 Å of amorphous InGaZnO₄ and 11 Å of amorphous Al₂O₃, with no vacuum. The periodic stack has 14 Å of amorphous InGaZnO₄ and 11 Å of amorphous Al₂O₃, with two abrupt interfaces and no hydrogen. Both glasses were melted and quenched together, with walls to keep their cations from mixing, on the learned potential NEP89, and then annealed on the learned potential PET-MAD, while a restraint kept the layers from polarising along the normal. This one was chosen from 8 that r²SCAN relaxed, by their energies, gaps, built-in fields and odd coordinations. r²SCAN aged it by keeping whichever of 630 local disturbances lowered it, and relaxed its atoms and its period at a fixed area. The disorder of so small a cell leaves a built-in field of about 0.4 V/nm in the amorphous InGaZnO₄, in r²SCAN. It is one model of many possible local structures.", "method": "XPS binding energies by ΔSCF in VASP 6.6.1, with plane waves to 420 eV and PAW potentials, in the screened hybrid HSE06, the meta-GGA r²SCAN and the GGA PBEsol, each self-consistent. A binding energy is the total energy with one core electron taken from one atom, less the ground state's, with the atoms held. The valence electrons relax about the hole. The hole is spherical and has no spin, and the other core electrons are frozen, so there are no multiplets, spin–orbit splittings, satellites or widths. The structures were relaxed beforehand in our DFT code's HSE06. The runs have the one k-point (¼, ¼, ¼). The electron leaves the cell, and the hole's periodic images are removed by this study's own solution of Komsa and Pasquarello's model, with the layers' calculated optical permittivities. That leaves a lone hole at its nearest interface, with the thick layer on each side going on for ever, and with any layer of under 8.5 Å between them as it is. No layer has free carriers. The defect has the lowest form that a search found near its site, from starts that were built by rule or proposed by learned potentials. It's named as it was built, and its bonds show what it became. Only a few of the added and near atoms have a hole. Most near ones were picked for a bond to an added atom or for the largest change of their potential in our DFT code, so they aren't typical. Each charge has the spin that a search for lower electronic states found in our DFT code, and keeps it with the hole. Of the charges that stayed at the defect, those given are up to three that HSE06 has lowest as the Fermi level crosses the upper half of the gap of amorphous InGaZnO₄, with the one at its top, and the neutral one of a bare O vacancy. None under −4 was tried, and those over +4 only for some impurities and added protons. The defect's own images are removed by that model too, with static permittivities, and its cell is lined up with the clean stack at the far atoms. The PAW files are Al_GW, Ga_d, H, In_d, O and Zn. VASP's warning from BRMIX comes once, as a charged cell's run starts from neutral atoms' densities, and is harmless there. Where mixing didn't settle, a run went on by direct minimisation, and any error from FEXCP is that first try's.", "known_errors": "Against measurements, this study's HSE06 values (r²SCAN's at metals) were off on average by 0.32 eV (28.4%) in 55 shifts of atoms at interfaces or defects (with the right sign in 50 of the 51 of 0.3 eV or more), 0.33 eV (12.1%) in 16 shifts between layers (with the right sign in 16 of the 16 of 0.3 eV or more) and 0.42 eV (42% of a typical shift of 1 eV) in 38 lines counted from another element's or from a metal's Fermi level. Our marks are 25% with nine right signs in ten for each of the first two groups, and 0.5 eV for the third. By those, the first misses. Without GeO₂'s values, whose miss led us to change Ge's PAW file, the first group was 0.29 eV (26.6%) off, and the first misses. 49 more measured values have no calculated one. A measured peak's assignment to a bonding is itself often inferred, and some were measured on another shell, as Ga's and Ge's 3d. Of the shifts in the first two groups, O's 12 were 0.50 eV (32.1%) off; Ga's 6 were 0.39 eV (55%) off, too small. As a test of the frozen core, HSE06's shifts between gas molecules were set against all-electron ΔSCF in PySCF: O 1s was, on average over 15 shifts, 0.02 eV (1%) off; Ga 2p was, on average over 2 shifts, 0.08 eV (5%) too large. In r²SCAN, a cell of twice the area moved six shifts in three clean stacks by up to 0.04 eV (4% of a shift of 1 eV), and a 4 × 4 mesh of k-points by up to 0.01. A shift between two layers includes this model's interface dipole. Its error can only be judged from the band offsets, which have the functional's own error too. In our DFT code's HSE06 its barrier for holes from amorphous InGaZnO₄ into amorphous Al₂O₃, as a mean over its interfaces, is 1.21 eV (127%) under one laboratory's measurement, and has the opposite sign, so which side's band edge is the higher is probably wrong here. Over this study's defects the size checks average 0.02, 0.03 and 0.07 eV at charges 0, ±1 and ±2 (about 9, 3 and 6% of the initial-state changes), though far-reaching forms have none. At ±3 and ±4, where few have one, the correction for the defect's images averages 0.4 eV (25%). No higher charge has one, so those are the least sure. ", "notes": ["With the defect in charge +1, 4 bonds beyond the defect's own atoms have formed or broken, so the changes include a rearrangement of the stack.", "With the defect in charge −1, the passivant has left the defect's own atoms, and bonds to O224 and O246; 20 bonds beyond the defect's own atoms have formed or broken, so the changes include a rearrangement of the stack."], "conventions": "A shift is positive where the binding energy is higher, and counts from a layer's mean line in the clean stack: O 1s and Ga 2p from that of the amorphous InGaZnO₄ and O 1s from that of the amorphous Al₂O₃. A mean line is that of the layer's regular inner atoms, with their mean initial state and the mean screening of up to three of them. A shift's initial-state part is that of the core's Kohn–Sham level in the ground state, and its final-state part is the rest, which comes from how the hole is screened. Where both layers have an element, each atom's shift counts from the layer in which it lies. No shift between the two layers is given, since this model's interface dipole is probably far from a real stack's. Each binding energy is calculated as a difference from the same line in a gas, and put on an absolute scale by the measured O 1s at 539.9 eV in H₂O (as given in Huang, J. Chem. Theory Comput., 20, 7990, 2024). A shift uses no measured value. The valence edge of amorphous InGaZnO₄ is its bulk's, at the layer's middle in the clean stack, in each functional's own bands, and a crystal's includes spin–orbit coupling. Its distance from this cell's last filled level is our DFT code's, with r²SCAN's for PBEsol. A measurement from the Fermi level is higher by that level's height over the edge. An IAO charge is an atom's charge in our DFT code's intrinsic atomic orbitals, in HSE06, without the hole. Atoms keep their numbers in the clean stack. A depth counts from the plane that divides two layers, which an interface's own atoms can lie on either side of. Interface 1 is amorphous InGaZnO₄ under amorphous Al₂O₃. Interface 2 is amorphous InGaZnO₄ over amorphous Al₂O₃. Added atoms follow the last. A change is an atom's binding energy with the defect, less its own in the clean stack. Places in Å count from the defect's centre, with z across the layers. In the model of the images the defect is three Gaussian charges of either sign, at that centre and 4 Å above and below it, which add up to its own and are fitted to the far atoms' levels.", "mean_lines_of_the_clean_stack": [{"line": "Ga 2p", "layer": "amorphous InGaZnO₄", "inner_atoms": 11, "of_which_a_hole_counts_in_the_mean": 3, "shift_eV": "the zero", "Ga 2p binding energy from the valence edge of amorphous InGaZnO₄, less that of gaseous GaCl₃ from the vacuum, eV": {"HSE06": -11.14, "r²SCAN": -10.37, "PBEsol": -10.1}, "standard_deviation_of_their_initial_state_shifts_in_PBEsol_eV": 0.19, "slope_of_the_layer's_initial_state_shifts_along_z_in_PBEsol_eV_per_nm": -0.08, "part of the line that is screening by the other layers, in the continuum model, eV": 0.04}, {"line": "O 1s", "layer": "amorphous InGaZnO₄", "inner_atoms": 45, "of_which_a_hole_counts_in_the_mean": 3, "shift_eV": "the zero", "O 1s binding energy from the valence edge of amorphous InGaZnO₄, eV": {"HSE06": 527.74, "r²SCAN": 528.57, "PBEsol": 528.93}, "standard_deviation_of_their_initial_state_shifts_in_PBEsol_eV": 0.34, "slope_of_the_layer's_initial_state_shifts_along_z_in_PBEsol_eV_per_nm": -0.08, "part of the line that is screening by the other layers, in the continuum model, eV": 0.02}, {"line": "O 1s", "layer": "amorphous Al₂O₃", "inner_atoms": 40, "of_which_a_hole_counts_in_the_mean": 3, "shift_eV": "the zero", "standard_deviation_of_their_initial_state_shifts_in_PBEsol_eV": 0.42, "slope_of_the_layer's_initial_state_shifts_along_z_in_PBEsol_eV_per_nm": 0.22, "part of the line that is screening by the other layers, in the continuum model, eV": -0.05}], "the_same_atoms_in_the_clean_stack": [{"atom": "O268", "place": "0.7 Å into the amorphous InGaZnO₄ from interface 1", "bonds_angstrom": {"Ga3": 1.816, "Al180": 1.858, "Ga12": 2.02}, "bond_angles_degrees": [96, 97, 135], "iao_charge": -0.85, "O 1s shift, eV": {"HSE06": -0.33, "r²SCAN": -0.3, "PBEsol": -0.29}, "parts_of_PBEsol's_shift_eV": {"initial_state": -0.91, "final_state": 0.62}}, {"atom": "O224", "place": "4.9 Å into the amorphous InGaZnO₄ from interface 1", "bonds_angstrom": {"Ga6": 1.828, "Zn50": 2.043, "In38": 2.094}, "bond_angles_degrees": [108, 117, 122], "iao_charge": -0.96, "O 1s shift, eV": {"HSE06": -0.45, "r²SCAN": -0.44, "PBEsol": -0.38}, "parts_of_PBEsol's_shift_eV": {"initial_state": -0.48, "final_state": 0.1}}, {"atom": "Ga14", "place": "0.4 Å into the amorphous InGaZnO₄ from interface 1", "bonds_angstrom": {"O264": 1.83, "O84": 1.833, "O260": 1.923, "O138": 1.977}, "iao_charge": 1.07, "Ga 2p shift, eV": {"HSE06": 0.47, "r²SCAN": 0.47, "PBEsol": 0.45}, "parts_of_PBEsol's_shift_eV": {"initial_state": 0.36, "final_state": 0.09}}], "with_the_defect": [{"charge": "+1", "net_spin_moment_mu_B": 0, "place": "2.0 Å into the amorphous InGaZnO₄ from interface 1", "new_bonds_angstrom": {"Ga6–O258": 1.96, "Ga14–O266": 1.87, "In38–O266": 2.29, "Zn43–O85": 2.18, "O74–H272": 0.99, "O104–O138": 1.44, "O268–H271": 0.97}, "broken_bonds_angstrom": {"Ga6–O266": 3.84, "Ga14–O138": 3.47, "In38–O104": 2.97, "In39–O72": 2.87, "Zn47–O266": 4.08}, "atoms_with_a_hole": [{"atom": "O268", "which": "bonded to the added H", "place": "0.8 Å into the amorphous InGaZnO₄ from interface 1", "bonds_angstrom": {"H271": 0.969, "Al180": 1.944, "Ga12": 1.945}, "bond_angles_degrees": [96, 120, 127], "iao_charge": -0.78, "O 1s shift, eV": {"HSE06": 1.35, "r²SCAN": 1.37, "PBEsol": 1.23}, "parts_of_PBEsol's_shift_eV": {"initial_state": -0.11, "final_state": 1.34}, "change_eV": {"HSE06": 1.69, "r²SCAN": 1.67, "PBEsol": 1.52}, "parts_of_PBEsol's_change_eV": {"initial_state": 0.81, "final_state": 0.71}}, {"atom": "O224", "which": "4.4 Å from the defect's centre", "place": "4.9 Å into the amorphous InGaZnO₄ from interface 1", "bonds_angstrom": {"Ga6": 1.813, "In38": 2.06, "Zn50": 2.076}, "bond_angles_degrees": [96, 122, 122], "iao_charge": -0.95, "O 1s shift, eV": {"HSE06": -0.27, "r²SCAN": -0.25, "PBEsol": -0.2}, "parts_of_PBEsol's_shift_eV": {"initial_state": -0.39, "final_state": 0.19}, "change_eV": {"HSE06": 0.18, "r²SCAN": 0.19, "PBEsol": 0.18}, "parts_of_PBEsol's_change_eV": {"initial_state": 0.08, "final_state": 0.1}}, {"atom": "Ga14", "which": "3.3 Å from the defect's centre", "place": "0.5 Å into the amorphous InGaZnO₄ from interface 1", "bonds_angstrom": {"O266": 1.867, "O84": 1.879, "O264": 1.881, "O260": 1.923}, "iao_charge": 1.05, "Ga 2p shift, eV": {"HSE06": 0.36, "r²SCAN": 0.37, "PBEsol": 0.38}, "parts_of_PBEsol's_shift_eV": {"initial_state": 0.24, "final_state": 0.14}, "change_eV": {"HSE06": -0.11, "r²SCAN": -0.1, "PBEsol": -0.08}, "parts_of_PBEsol's_change_eV": {"initial_state": -0.11, "final_state": 0.03}}], "near_atoms_angstrom": {"H271": [0.31, -1.24, 0.51], "O74": [-0.38, 1.4, -0.25], "O268": [-0.35, -1.06, 1.19], "Ga12": [-1.39, 0.58, 1.13], "Zn44": [1.51, 1.81, 0.22], "H272": [-0.75, 2.32, -0.28], "O266": [2.34, -1.1, -0.09], "O103": [-0.77, -2.44, -1.55], "O132": [0.41, -0.23, -3.06], "Zn41": [-1.54, -1.0, -2.54], "O138": [2.48, 1.28, -1.49], "Al180": [-0.06, -1.04, 3.12], "Ga14": [2.94, -0.37, 1.53], "Ga10": [-0.02, 1.62, -3.03], "In38": [2.43, -0.73, -2.35], "O83": [-2.25, 2.18, 1.74], "O81": [-1.9, 1.11, -2.85], "O260": [1.98, -1.0, 3.07], "O193": [1.44, 3.74, 0.09], "O253": [-1.69, 3.67, -0.56], "Zn53": [-2.33, 2.89, -2.21], "O224": [1.96, -2.66, -2.9], "Ga8": [-2.9, 3.65, 0.84]}, "PBEsol's initial-state changes of the near atoms' lines, with no hole, eV": {"O74 1s": 0.98, "O268 1s": 0.81, "Ga12 2p": 0.35, "Zn44 2p": 0.12, "O266 1s": -0.16, "O103 1s": -0.46, "O132 1s": 0.28, "Zn41 2p": -0.02, "O138 1s": 1.65, "Al180 2p": 0.39, "Ga14 2p": -0.11, "Ga10 2p": 0.27, "In38 3d": -0.31, "O83 1s": 0.12, "O81 1s": 0.25, "O260 1s": 0.13, "O193 1s": 0.02, "O253 1s": 0.57, "Zn53 2p": 0.34, "Ga8 2p": 0.35}}, {"charge": "−1", "net_spin_moment_mu_B": 0, "Fermi levels at which our DFT code's HSE06 has it lowest of the charges that stayed at the defect, in eV over the valence edge of amorphous InGaZnO₄ where that layer comes nearest, in a gap of 2.62 eV": [1.69, 2.62], "place": "2.3 Å into the amorphous InGaZnO₄ from interface 1", "new_bonds_angstrom": {"Ga6–O78": 1.91, "Ga6–O258": 1.87, "Ga10–O74": 2.07, "Ga14–O266": 2.01, "Ga18–O193": 1.9, "Zn47–O103": 2.05, "Zn47–O268": 1.98, "O98–Al182": 2.04, "Al147–O259": 1.77, "Al187–O249": 1.91, "Al192–O216": 1.85, "Al192–O266": 1.98, "O224–H271": 0.96, "O246–H272": 0.97}, "broken_bonds_angstrom": {"Ga6–O224": 2.36, "Ga6–O266": 4.53, "Ga12–O259": 2.83, "Ga18–O78": 3.55, "In40–O246": 3.15, "Zn44–O193": 2.33, "Zn47–O216": 3.33, "Zn47–O226": 2.43, "O97–Al187": 2.59, "O98–Al192": 2.92, "Al147–O233": 2.9, "Al150–O236": 2.79, "Al159–O249": 2.38, "Al168–O250": 2.63}, "atoms_with_a_hole": [{"atom": "O268", "which": "3.0 Å from the defect's centre", "place": "0.8 Å into the amorphous InGaZnO₄ from interface 1", "bonds_angstrom": {"Ga12": 1.826, "Al180": 1.863, "Zn47": 1.982}, "bond_angles_degrees": [101, 121, 134], "iao_charge": -0.96, "O 1s shift, eV": {"HSE06": -0.48, "r²SCAN": -0.44, "PBEsol": -0.4}, "parts_of_PBEsol's_shift_eV": {"initial_state": -0.97, "final_state": 0.57}, "change_eV": {"HSE06": -0.14, "r²SCAN": -0.14, "PBEsol": -0.11}, "parts_of_PBEsol's_change_eV": {"initial_state": -0.06, "final_state": -0.05}}, {"atom": "O224", "which": "bonded to the added H", "place": "4.7 Å into the amorphous InGaZnO₄ from interface 1", "bonds_angstrom": {"H271": 0.961, "Zn50": 2.197, "In38": 2.208}, "bond_angles_degrees": [100, 113, 115], "iao_charge": -0.85, "O 1s shift, eV": {"HSE06": 1.13, "r²SCAN": 1.11, "PBEsol": 0.96}, "parts_of_PBEsol's_shift_eV": {"initial_state": 0.22, "final_state": 0.74}, "change_eV": {"HSE06": 1.58, "r²SCAN": 1.54, "PBEsol": 1.35}, "parts_of_PBEsol's_change_eV": {"initial_state": 0.7, "final_state": 0.65}}, {"atom": "Ga14", "which": "3.7 Å from the defect's centre", "place": "0.6 Å into the amorphous InGaZnO₄ from interface 1", "bonds_angstrom": {"O84": 1.911, "O138": 1.916, "O260": 1.949, "O264": 1.987, "O266": 2.009}, "iao_charge": 1.03, "Ga 2p shift, eV": {"HSE06": -0.68, "r²SCAN": -0.66, "PBEsol": -0.6}, "parts_of_PBEsol's_shift_eV": {"initial_state": -0.75, "final_state": 0.15}, "change_eV": {"HSE06": -1.15, "r²SCAN": -1.13, "PBEsol": -1.05}, "parts_of_PBEsol's_change_eV": {"initial_state": -1.11, "final_state": 0.06}}], "near_atoms_angstrom": {"Zn47": [-0.47, 0.58, 0.74], "O103": [-1.66, 0.58, -0.92], "O266": [1.43, 0.78, 1.17], "O246": [-1.1, -1.48, 0.94], "H271": [1.44, -0.26, -2.0], "Ga6": [-1.21, -0.66, -2.21], "O224": [0.88, 0.4, -2.43], "O85": [-0.29, -2.18, -1.63], "H272": [-1.15, -1.67, 1.9], "O268": [-1.12, 2.28, 1.53], "Ga18": [-2.98, -0.09], "O226": [-0.46, 0.18, 3.14], "O138": [1.55, 3.11, -0.14], "In38": [1.57, 2.47, -2.07], "Ga14": [1.98, 2.65, 1.67], "Ga12": [-2.26, 3.59, 0.98], "O74": [-1.27, 4.37, -0.42], "Al153": [-1.96, -0.43, 4.12], "Zn50": [1.01, -0.27, -4.52], "O240": [-1.35, -2.13, 3.9], "O75": [2.79, -1.09, -3.96], "O204": [-3.37, -3.09, 2.45]}, "PBEsol's initial-state changes of the near atoms' lines, with no hole, eV": {"Zn47 2p": -0.12, "O103 1s": 0.18, "O266 1s": -0.85, "O246 1s": 0.98, "Ga6 2p": 0.15, "O224 1s": 0.7, "O85 1s": -0.12, "O268 1s": -0.06, "Ga18 2p": 0.42, "O226 1s": -0.98, "O138 1s": -1.45, "In38 3d": -0.44, "Ga12 2p": 0.37, "O74 1s": -0.18, "Al153 2p": -0.27, "Zn50 2p": 0.26, "O240 1s": -0.1, "O75 1s": 0.11, "O204 1s": 0.08}}], "agreement_of_the_functionals_on_the_changes": {"margin": 0.1, "all methods": {"on_each_atom's_sign": {"agree": 5, "disagree": 0, "too_close_to_tell": 1}, "on_each_pair's_order": {"agree": 14, "disagree": 0, "too_close_to_tell": 1}}, "r²SCAN against HSE06": {"on_each_atom's_sign": {"agree": 5, "disagree": 0, "too_close_to_tell": 1}, "on_each_pair's_order": {"agree": 14, "disagree": 0, "too_close_to_tell": 1}, "mean_difference": -0.00333, "mean_absolute_difference_as_percent_of_the_mean_size": 2.1, "mean_absolute_difference_in_changes_between_atoms_as_percent_of_their_mean_size": 2.0}, "PBEsol against HSE06": {"on_each_atom's_sign": {"agree": 5, "disagree": 0, "too_close_to_tell": 1}, "on_each_pair's_order": {"agree": 14, "disagree": 0, "too_close_to_tell": 1}, "mean_difference": -0.04, "mean_absolute_difference_as_percent_of_the_mean_size": 11.5, "mean_absolute_difference_in_changes_between_atoms_as_percent_of_their_mean_size": 11.6}}, "median minutes for one hole on 32 CPUs, with each functional starting from the last one's orbitals": {"PBEsol": 6.3, "r²SCAN": 5.7, "HSE06": 58.0}, "run_times": ["single points of the ground state in VASP, in PBEsol, then r²SCAN, then HSE06, 3 runs (270 to 271 atoms): 4,361 to 7,887 s each on 32 vCPUs (AMD EPYC).", "single points with a core hole in VASP, in PBEsol, then r²SCAN, then HSE06, 18 runs (270 to 271 atoms): 3,166 to 5,961 s each on 32 vCPUs (AMD EPYC, Intel Xeon)."]}